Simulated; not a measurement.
{"title": "Self-diffusion of Ta in ε-TaN, by Ta vacancies", "series": ["Guests in ε-TaN, on the Ta site"], "method": "Plane-wave PAW DFT in our DFT code, in a neutral periodic cell of the ideal crystal, of fixed size, at 0 K, with no zero-point energy or spin–orbit coupling. The learned potential PET-OMat-S 1.0 proposed starting structures, and gives none of the values. r²SCAN relaxed them with quicker settings: a 2×2×2 k-mesh, a smearing of 0.2 eV, coarser grids, larger cores for a host's late metals, and plane waves that fade out around 390 eV. r²SCAN's energies are single points at those structures, on a 5×4×4 mesh (interpolated from a coarser one) with that cutoff at 510 eV and a search for lower electronic and magnetic states, and are extrapolated from a smearing of 0.1 eV to none. PBEsol, RPBE and optB86b-vdW gave single points on the coarse mesh, with spin only where r²SCAN has moments and with those structures stretched to each one's own lattice, and take r²SCAN's correction for the mesh. Tantalum has 13 valence electrons.", "search": "The potential found 27 forms and tried 100 paths between them. r²SCAN then made 23 relaxations, screened the saddles that could matter by single points, and made 7 climbing-image elastic bands, from bent starts. No saddle's vibrations were calculated. The search allows one vacancy, within 6.1 Å of the guest, and at most one host atom on a wrong site, so it leaves out clusters of vacancies. This is diffusion through the perfect lattice, while in a real film grain boundaries are often much faster.", "definitions": "The guest is one marked atom of the host's. The migration barrier is the highest saddle of the lowest path found on which the guest can travel without end, over the defect's lowest form. The activation energy also has the cost of making the vacancy. A removed host atom goes to a reservoir at either of two limits. Each is where the host meets that pure element (body-centred cubic Ta; N₂ gas) or, if that comes first, where the other element's vacancies cost nothing. Each method has its own limits, which are named as in r²SCAN. These are outer bounds, which ignore antisites, the host's other compounds and any that the guest would form. A relaxation volume is by how much the defect would swell the crystal at a fixed shape (which the bulk modulus also assumes), and directions are on the conventional cell's three axes.", "known_errors": "Against measurements, the main method's activation energies with equilibrium vacancies, taken at a pure element's chemical potential or midway between the two and not at these records' narrower limits, were 51% off on average (2.25 eV, and at worst 101% too high, for Mo in MoSi₂) for 10 cases in TiC, ZrC, NbC, NiAl, MoSi₂, TiSi₂, CoSi₂ and TiN, and 9 were too high. That misses our mark for the values. The other functionals erred alike. The cell's size and the search's limits explain a part. The rest, which wasn't tested, is probably that real samples are off stoichiometry, and diffuse by clusters of defects or along boundaries. So diffusion in a real film may be many decades faster. The barrier wasn't checked apart from the other terms. In tests, a final mesh 1.6 times as dense moved 9 barriers by 0.01 eV on average (0.4% of their size, and 0.03 eV at most), and 21 vacancies' formation energies by 0.03 eV on average (1.4% of their size, and 0.13 eV at most). Cells of twice the size moved 14 barriers by 0.09 eV on average (3.0% of their size, and 0.39 eV at most), and 12 vacancies' formation energies by 0.07 eV on average (2.3% of their size, and 0.29 eV at most). VASP in our DFT code's place moved 7 barriers by 0.01 eV on average (0.3% of their size, and 0.02 eV at most), and 4 vacancies' formation energies by 0.01 eV on average (0.3% of their size, and 0.02 eV at most). The search can miss a lower path or form. Of 53 routes that a test searched again, twice as hard and with other potentials, 4 ended with a saddle or a resting form over 0.1 eV lower, and 2 with one that much higher, by up to 23% of the barrier. ", "host": {"name": "ε-TaN", "structure": "the hexagonal ε phase", "space_group": "P-62m (189)", "r²SCAN lattice constants, Å": [5.201, 5.201, 2.909], "r²SCAN bulk modulus, GPa": 324, "supercell": "270 sites, at least 14.55 Å from their images", "formation energy, eV per atom": {"r²SCAN": -1.35, "PBEsol": -1.34, "RPBE": -0.98, "optB86b-vdW": -1.34}, "r²SCAN mean Bader charges, e": {"Ta": 1.72, "N": -1.72}, "r²SCAN chemical potentials, in eV from the pure elements'": {"Ta-rich": {"Ta": 0.0, "N": -2.7}, "N-rich": {"Ta": -2.7, "N": 0.0}}}, "values": {"migration barrier, eV": {"r²SCAN": 3.46, "PBEsol": 3.54, "RPBE": 3.31, "optB86b-vdW": 3.42}, "vacancy's formation energy, eV": {"against pure Ta": {"r²SCAN": 2.78, "PBEsol": 2.95, "RPBE": 2.15, "optB86b-vdW": 2.82}, "Ta-rich": {"r²SCAN": 2.78, "PBEsol": 2.95, "RPBE": 2.15, "optB86b-vdW": 2.82}, "N-rich": {"r²SCAN": 0.08, "PBEsol": 0.26, "RPBE": 0.19, "optB86b-vdW": 0.14}}, "activation energy with equilibrium vacancies, eV": {"Ta-rich": {"r²SCAN": 6.24, "PBEsol": 6.48, "RPBE": 5.46, "optB86b-vdW": 6.24}, "N-rich": {"r²SCAN": 3.54, "PBEsol": 3.79, "RPBE": 3.5, "optB86b-vdW": 3.56}}, "directions": "That barrier is for travel within the (0 0 1) plane or any equivalent. A vacancy that goes further than 6.1 Å from the guest wasn't tried, and might open more directions at that barrier.", "migration barrier in all three dimensions (an upper bound), eV": {"r²SCAN": 4.03, "PBEsol": 4.14, "RPBE": 3.67, "optB86b-vdW": 4.02}, "agreement": "r²SCAN, PBEsol, RPBE and optB86b-vdW put the migration barrier from 3.31 to 3.54 eV, a spread of 7% of r²SCAN's value."}, "rates": {"about": "Each is log₁₀ of a rate in s⁻¹, as ν exp(−E/kT) with that functional's energy. ν is 3.4 THz, the frequency in a sine-shaped well of the limiting hop's r²SCAN height, length and mass. That leaves out the entropy and the number of equivalent hops, which can add two or more decades, and an error of 0.1 eV is 0.75 decades at 400 °C.", "one vacancy's passages over the highest saddle": {"100 °C": {"r²SCAN": -34.2, "PBEsol": -35.2, "RPBE": -32.2, "optB86b-vdW": -33.7}, "400 °C": {"r²SCAN": -13.4, "PBEsol": -13.9, "RPBE": -12.3, "optB86b-vdW": -13.1}, "800 °C": {"r²SCAN": -3.7, "PBEsol": -4.1, "RPBE": -3.0, "optB86b-vdW": -3.5}}}, "the lowest form, in r²SCAN": {"form": "The guest is on a site of Ta, 0.01 Å from its centre. Empty site: Ta (4.2 Å from the guest).", "guest's nearest atoms' distances, Å": {"N": [2.1, 2.16, 2.16, 2.17, 2.17, 2.18]}, "guest's Bader charge, e": 1.95, "guest's Bader volume, Å³": 11.4, "guest's moment, μB": 0.0, "relaxation volume, Å³": -3.7, "atoms around the guest (x y z from it, Å)": "N -0.54 -1.46 -1.41; N -1.02 1.23 -1.46; N -0.55 -1.51 1.45; N 1.58 0.25 -1.46; N -1.02 1.24 1.47; N 1.59 0.26 1.46; Ta 0.01 -0.01 2.91; Ta -0.01 -0.09 -2.91; Ta -2.59 1.50 0.00; Ta 2.61 1.49 0.00; Ta 0.01 -3.01 -0.10; Ta -2.56 -1.51 -1.46; Ta 0.00 2.99 -1.45; Ta -2.59 -1.51 1.46; Ta 0.00 3.00 1.46; Ta 2.58 -1.53 -1.46; Ta 2.60 -1.51 1.46"}, "the highest saddle, in r²SCAN": {"on a hop in which": "the guest moves 2.83 Å", "guest's nearest atoms' distances, Å": {"N": [1.92, 1.92]}, "guest's Bader charge, e": 2.04, "guest's Bader volume, Å³": 12.9, "guest's moment, μB": 0.0, "relaxation volume, Å³": -1.0, "atoms around the guest (x y z from it, Å)": "N -0.97 0.01 -1.66; N -0.97 0.01 1.66; N 1.24 -1.65 -1.42; N 1.24 -1.65 1.42; N 1.24 1.67 -1.42; N 1.24 1.67 1.42; Ta 2.41 0.01 -1.50; Ta 2.41 0.01 1.50; Ta -0.34 -1.52 -2.88; Ta -0.34 -1.52 2.88; Ta -2.96 0.01 1.43; Ta -2.96 0.01 -1.43; Ta -0.34 1.54 -2.88; Ta -0.34 1.54 2.88; N -1.39 -2.75 -1.51; N -1.39 -2.75 1.51; N -1.39 2.77 -1.51; N -1.39 2.77 1.51"}, "path": {"about": "Energies here are r²SCAN's with the quicker settings, over form A, which is the lowest with the final ones. These hops can be repeated without end, and each round advances the guest by 2.6 Å along [0 1 0] on average.", "forms": {"A": {"energy, eV": 0.0, "form": "The guest is on a site of Ta, 0.01 Å from its centre. Empty site: Ta (4.2 Å from the guest)."}, "B": {"energy, eV": 0.0, "form": "The guest is on a site of Ta, 0.09 Å from its centre. Empty site: Ta (2.9 Å from the guest)."}, "C": {"energy, eV": 0.0, "form": "The guest is on a site of Ta, 0.01 Å from its centre. Empty site: Ta (5.2 Å from the guest)."}, "D": {"energy, eV": 0.0, "form": "The guest is on a site of Ta, 0.01 Å from its centre. Empty site: Ta (6.0 Å from the guest)."}, "E": {"energy, eV": 0.0, "form": "The guest is on a site of Ta, 0.01 Å from its centre. Empty site: Ta (5.2 Å from the guest)."}}, "hops": [{"from": "B", "to": "C", "in which": "an atom of Ta moves 2.83 Å", "top, eV": 3.44}, {"from": "C", "to": "D", "in which": "an atom of Ta moves 2.84 Å", "top, eV": 3.44}, {"from": "D", "to": "E", "in which": "an atom of Ta moves 2.83 Å", "top, eV": 3.44}, {"from": "E", "to": "B", "in which": "an atom of Ta moves 2.83 Å", "top, eV": 3.44}, {"from": "B", "to": "B", "in which": "the guest moves 2.83 Å", "top, eV": 3.44}]}, "run_times": ["r²SCAN relaxation of the perfect supercell, in our DFT code (270 atoms): 568 s on 16 vCPUs (AMD EPYC).", "r²SCAN single points at the full cutoff, on the fine mesh with a search for lower electronic states, and on the coarse mesh, in our DFT code, 8 runs (269 to 270 atoms): 63 to 164 s each on one H200.", "single points in PBEsol, RPBE, optB86b-vdW, in our DFT code, 2 runs (269 to 270 atoms): 1,193 to 1,600 s each on 8 vCPUs (AMD EPYC, Intel Xeon).", "relaxations of a reference crystal or molecule in each functional, in our DFT code, 6 runs (1 to 6 atoms): 5 to 84 s each on 8 vCPUs (AMD EPYC, Intel Xeon).", "a search for forms and paths with the learned potential PET-OMat-S 1.0, which only proposes structures (269 atoms): 3,268 s on 8 vCPUs (AMD EPYC).", "a stretch of the search for the lowest path, which is many r²SCAN relaxations and elastic bands, in our DFT code, 12 runs (269 atoms): 4 to 6,372 s each on 16 vCPUs (AMD EPYC).", "single points in PBEsol, RPBE, optB86b-vdW, in our DFT code (269 atoms): 4,606 s on 32 vCPUs (AMD EPYC).", "a search for single sites' forms with the learned potential PET-OMat-S 1.0, which only proposes structures (269 atoms): 2,452 s on 4 vCPUs (Intel Xeon).", "r²SCAN relaxations of one site, in our DFT code (269 atoms): 1,953 s on 8 vCPUs (AMD EPYC)."]}